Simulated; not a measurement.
{"formula": "MgZr5Zn4", "space_group": "P4/mmm", "property": "optical response and colour of a metal", "method": {"name": "r²SCAN", "program": "dft", "known_error": "In our tests on 21 metals, its reflectance near 633 nm missed the measured one by 4 percentage points in the median, but by 19 to 28 in copper, TiN and AuAl₂, and in an earlier test by 38 in VN."}, "notes": ["The spectrum is that of independent particles, without local fields or spin–orbit coupling. The free electrons' damping isn't calculated, but taken as 0.1 eV. The transitions between bands are smeared by 0.1 eV, and their lifetimes, which would smooth peaks and dips, are left out.", "A reflectance is a flat surface's at normal incidence, and the colour is that of its mirror reflection in daylight. They and ε are means over polarisations. The film is free-standing and has that mean ε, and the sunlight is AM1.5G. The sphere is far smaller than the wavelength, and a value for a range is a mean over photon energy.", "The lowest plasmon is taken as the first energy at which ε₁ rises through zero with an ε₂ under 2, or under 5 if that zero is sharp. The strongest peak of energy loss can lie far higher. Over 8 eV ε₁ often grazes zero, so the plasmon can be many eV wide, and another zero could have counted. Its energy hasn't been tested against measurement."], "values": {"unscreened_plasma_energy_of_free_electrons_eV": 1.97, "least_unscreened_plasma_energy_over_polarisations_eV": 1.79, "polarisation_of_plasmon_and_onset": "across c", "lowest_plasmon_eV": 15.06, "interband_onset_eV": null, "reflectance_percent": {"450 nm": 55, "550 nm": 59, "633 nm": 58, "650 nm": 57}, "permittivity_at_633_nm": {"ε1": 4.1, "ε2": 29}, "interband_ε2": {"0.5 eV": 59, "0.75 eV": 40, "1 eV": 27, "1.25 eV": 23, "1.5 eV": 26, "2 eV": 29, "3 eV": 15, "5 eV": 6.3}, "colour_CIELAB": {"L*": 81, "a*": -1, "b*": 3, "C*": 3}, "sunlight_absorbed_by_an_opaque_piece_percent": 44, "daylight_through_a_10_nm_film_percent": 18, "width_of_hyperbolic_range_eV": 0.0, "absorption_of_a_small_sphere_in_water_um2_per_um3": {"400 to 700 nm": 13, "700 to 1350 nm": 4.4}, "mean_interband_ε2_from_800_to_2500_nm": 32}, "structure": {"cell": {"a": 3.349, "c": 16.966}, "sites": [["Mg", "1a", 0, 0, 0], ["Zr", "1d", 0.5, 0.5, 0.5], ["Zr", "2h", 0.5, 0.5, 0.1113], ["Zr", "2h", 0.5, 0.5, 0.306], ["Zn", "2g", 0, 0, 0.2076], ["Zn", "2g", 0, 0, 0.4029]], "relaxed_in": "r²SCAN", "starting_structure": "a calculated one from the Alexandria database"}, "ground_state": {"method": "r²SCAN", "program": "dft", "energy_above_hull_meV_per_atom": 29, "magnetic_order": "none"}, "notes_on_the_results": {"notes": ["The free electrons' plasma energy is 1.97 eV (2.1 across c and 1.8 along c). The plasmon is given for light polarised across c, where the crystal conducts best. That polarisation's ε₁ first rises through zero at 0.28 eV, but with an ε₂ of 94 that is too damped to count as a plasmon. The lowest zero that is sharp, or has little loss, is the plasmon at 15.06 eV.", "Up to 8 eV, the mean ε₂ of the transitions between bands has local peaks of 30 at 1.9 eV and 9.6 at 7.7 eV. For light polarised across c, the ε₂ of the transitions between bands is already over 1 at 0.3 eV, the lowest energy that is looked at, so no onset is given. A clear window, in which it stays under 1 just above the plasmon, is looked for only where the plasmon lies under 5 eV.", "At 633 nm, depending on the polarisation, it reflects 57% across c and 60% along c, a contrast of 3 points.", "The absorption of a small sphere of it in water has no strong, clear peak between 0.5 and 5 eV, but rises to 67 μm² per μm³ by 5 eV. The sphere's plasmon needs ε₁ near −3.5 and a small ε₂.", "From 7.28 eV to 7.51 eV, ε₁ is negative for one polarisation and positive for another, and that is the widest of several such stretches. But to count as hyperbolic it has to be larger in size than ε₂ in both, and no such range is 0.05 eV wide. Within that stretch it comes nearest at 7.44 eV, where ε is 0.43 + 7.8i across c and −0.55 + 6.4i along c."]}, "run_times": {"this_property": ["r²SCAN single point with independent-particle optics (10 atoms, 324 k-points, 162-point k-mesh for the optics, 141 bands, k·p interpolation between the k-points): 2.2 min on 4 vCPUs (Intel Xeon)."]}}